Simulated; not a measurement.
{"formula": "HfMo3Fe8", "space_group": "P3m1", "property": "orbital make-up of the electronic states", "method": {"name": "r²SCAN, with Löwdin's projections of the states", "program": "our DFT code", "known_error": "In our tests on 61 crystals, our DFT code and VASP agreed within 0.05 eV on a centre and 1 point on a share nine times in ten, but another choice of orbitals often changes a share by 10 to 60% of itself, and typically moves a centre by 0.1 eV, or by 0.3 for an early metal's d and 0.7 for a metal's p."}, "notes": ["Our DFT code projects the states on free atoms' orbitals, made orthogonal by Löwdin's method, and our own script averages over energy, so counts and shares are approximate.", "A shell's centre is the mean energy of the middle 80% of its filled states, over all its element's atoms, and its marks are the means around their 10% and 90% points. Its count includes its share of the bonds, so a formally empty shell has one too.", "Energies are from the Fermi level, and states are counted down to −12 eV, or −17 for Hf 5d and Mo 4d. A shell may have gaps between its marks, so its centre is a mean and needn't be a level. Weight in a distant band can pull a mark far out, and the centre too.", "Densities of states are of both spins, and are converged to about 5%, except beside narrow peaks and in dips. Those at the Fermi level are averaged over about 0.1 eV, so beside a steep edge they take in its tail.", "The rest of the states lies in shells that aren't named, such as most elements' outer s, or in no orbital, as between the atoms. Most metals' empty p shells aren't projected on, so their neighbours' counts and shares take in part of that weight.", "These states are calculated without spin–orbit coupling, which would split Hf 5d.", "The remaining notes are on the crystal's structure and ground state.", "r²SCAN puts the magnetic metals Cr, Fe and Co too low in energy beside many of their compounds, so one that has been made can seem unstable, most of all where that element is among its competing phases.", "r²SCAN can give a metal moments that are too large, or that the real one lacks, and can choose the wrong order."], "structure": {"cell": {"a": 4.851, "c": 7.912}, "sites": [["Hf", "1a", 0, 0, 0], ["Mo", "1a", 0, 0, 0.3883], ["Mo", "1b", "1/3", "2/3", 0.4979], ["Mo", "1b", "1/3", "2/3", 0.8686], ["Fe", "1c", "2/3", "1/3", 0.4374], ["Fe", "1c", "2/3", "1/3", 0.9363], ["Fe", "3d", 0.4976, 0.5024, 0.1911], ["Fe", "3d", 0.8353, 0.1647, 0.6854]], "relaxed_in": "r²SCAN", "starting_structure": "a calculated one from the Alexandria database"}, "values": {"filled_shells": {"Hf 5d": {"electrons_per_atom": 3.2, "centre_eV": -2.34, "lower_mark_eV": -4.7, "upper_mark_eV": -0.5}, "Mo 4d": {"electrons_per_atom": 5.4, "centre_eV": -2.15, "lower_mark_eV": -4.5, "upper_mark_eV": -0.4}, "Fe 3d": {"electrons_per_atom": 6.7, "centre_eV": -2.62, "lower_mark_eV": -4.5, "upper_mark_eV": -0.9}}, "states_at_the_fermi_level_per_eV_per_atom": 0.63, "mean_states_per_eV_per_atom_in_ranges_from_the_fermi_level": {"−1.5 to 0 eV": 1.32, "−0.3 to 0 eV": 0.82, "0 to 0.3 eV": 0.58, "0 to 1.5 eV": 0.8}, "shares_at_the_fermi_level_percent": {"Fe 3d": 49, "Mo 4d": 34, "Hf 5d": 6, "the rest": 10}, "states_at_the_fermi_level_per_eV_per_atom_of_its_element": {"Hf 5d": 0.45, "Mo 4d": 0.87, "Fe 3d": 0.47}}, "ground_state": {"method": "r²SCAN", "program": "our DFT code", "energy_above_hull_meV_per_atom": 126, "magnetic_order": "ferromagnetic"}, "notes_on_the_results": {"notes": ["Within 1.5 eV of the Fermi level the density of states, per eV and atom and averaged over about 0.1 eV, is highest (1.98) at −1.15 eV. Within 1.5 eV of the Fermi level it is lowest (0.53) at +1.45 eV."]}, "run_times": {"this_property": ["Our DFT code, r²SCAN single point with density of states (12 atoms, 405 k-points, 2,304-point k-mesh for the density of states, spin-polarised): 1.7 min on 16 vCPUs (AMD EPYC)."]}}